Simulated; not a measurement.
{"material": "amorphous Si₅₅La₂₆Zr₁₉ oxynitride with 35% N", "nominal_atomic_percent": {"La": 10.03, "N": 21.49, "O": 39.92, "Si": 21.22, "Zr": 7.33}, "how_its_cells_were_made": "The learned potential PET-MAD-S 1.6 cooled 6 melts of about 99 atoms (starting temperature 3700 to 4300 K) at 82 to 94 K/ps, with its pressure corrected to DFT's, to 45% of their starting temperature, and then to 300 K in a few ps. VASP, in r²SCAN+rVV10 without spin, then relaxed each glass's atoms and volume at 0 K. Springs kept the hot anions from pairing. So fast a quench leaves more disorder than a real glass has, and the composition may really crystallise or unmix.", "cell": "Number 5 of 6. One cell's values scatter about the glass's.", "atoms_in_the_cell": {"La": 10, "N": 22, "O": 40, "Si": 21, "Zr": 8}, "structure": {"method": "A learned potential's quench, last relaxed in r²SCAN+rVV10 by our DFT code.", "cubic_cell_side_angstrom": 11.126, "positions_angstrom": {"La": [[5.27, 3.6, 6.8], [3.48, 1.38, 4.23], [0.19, 4.11, 4.6], [9.4, 10.72, 4.48], [2.07, 0.35, 10.57], [1.24, 8.94, 5.79], [8.99, 4.35, 8.06], [9.35, 8.59, 8.21], [4.26, 9.95, 7.69], [6.56, 10.84, 1.95]], "N": [[4.45, 3.68, 1.99], [8.29, 6.68, 3.97], [5.83, 2.7, 4.39], [5.47, 0.02, 4.38], [3.62, 7.97, 5.92], [7.76, 1.24, 6.04], [6.84, 4.84, 2.56], [0.37, 7.05, 2.42], [1.06, 1.43, 7.97], [4.46, 5.43, 5.64], [2.73, 8.29, 3.0], [3.54, 1.06, 8.91], [8.92, 6.42, 1.26], [5.47, 2.38, 10.49], [6.48, 5.82, 11.03], [5.53, 10.65, 9.85], [7.98, 0.1, 10.99], [2.21, 6.06, 9.5], [8.76, 4.08, 10.92], [2.09, 9.47, 0.68], [9.71, 1.72, 7.83], [6.14, 8.33, 4.71]], "O": [[10.97, 8.04, 0.07], [3.37, 1.5, 0.95], [7.53, 8.69, 9.74], [10.61, 0.28, 10.05], [5.93, 1.25, 7.89], [0.4, 7.53, 8.41], [10.73, 10.63, 6.6], [7.71, 2.43, 8.92], [4.73, 5.29, 8.97], [1.33, 3.53, 1.89], [9.56, 1.81, 0.89], [9.69, 4.38, 2.84], [7.95, 10.77, 8.36], [0.44, 10.01, 3.82], [4.47, 9.85, 2.13], [8.09, 9.29, 3.05], [3.32, 3.97, 10.88], [0.02, 4.81, 8.2], [7.83, 0.89, 3.51], [2.88, 3.64, 8.31], [10.16, 8.1, 5.57], [1.85, 6.29, 4.54], [1.89, 5.97, 6.83], [0.09, 5.44, 0.22], [11.11, 1.86, 5.33], [6.77, 5.36, 7.45], [8.5, 6.31, 9.49], [2.88, 5.68, 2.24], [10.31, 10.5, 1.38], [6.63, 2.25, 1.74], [6.24, 7.56, 2.23], [8.06, 7.38, 6.66], [2.38, 9.41, 8.99], [2.99, 10.48, 5.38], [5.51, 7.97, 7.95], [0.28, 2.67, 10.24], [2.54, 3.63, 4.04], [9.75, 5.4, 5.82], [3.9, 7.57, 0.52], [3.29, 2.08, 6.4]], "Si": [[6.04, 3.36, 2.83], [3.42, 8.79, 1.5], [3.29, 4.77, 9.46], [4.24, 2.78, 0.46], [10.61, 6.7, 0.99], [2.66, 2.06, 7.88], [7.17, 10.27, 9.78], [7.24, 7.97, 3.47], [8.44, 5.48, 2.71], [2.77, 4.05, 2.5], [10.95, 1.12, 6.77], [1.06, 6.01, 8.23], [7.81, 1.22, 7.72], [9.1, 6.86, 5.47], [9.61, 0.3, 0.28], [3.07, 6.35, 5.75], [8.19, 5.67, 11.02], [1.94, 6.81, 3.0], [5.17, 1.13, 9.37], [6.7, 1.22, 4.71], [10.87, 1.67, 9.09]], "Zr": [[5.3, 5.99, 1.48], [5.77, 6.98, 6.15], [1.79, 7.97, 10.18], [10.66, 3.62, 0.77], [7.56, 2.43, 11.01], [6.36, 6.57, 9.11], [0.54, 9.17, 2.04], [4.37, 9.31, 4.29]]}}, "density": {"method": "The volume that VASP's r²SCAN+rVV10 gave after the learned potential's quench.", "known_error": "It was 4% from the measured density (root mean square) in 45 oxide glasses and dense films.", "g_per_cm3": 4.41}, "thermal_conductivity": {"method": "Calculated by the harmonic theory of Allen and Feldman, in r²SCAN+rVV10 without spin, by our plane-wave PAW DFT code. That relaxed the cell's atoms again at its volume, to 0.003 eV/Å, and found its force constants by perturbation theory, at 500 eV and Γ. They were interpolated to 4×4×4 wavevectors, with the long-ranged forces of the Born charges. A mode's diffusivity sums its couplings to the others by the heat flux, and we gave that sum's delta function a Gaussian's standard deviation of 1.3 meV, which is four spacings of the lower half of the modes. The modes have Bose–Einstein statistics, and the structure is frozen at every temperature. Anharmonicity, the long free paths of sound waves, any electrons' heat and a film's interfaces are left out.", "known_error": "It usually reads low, and it failed its check on films. For about 55 bulk oxide glasses at room temperature, it gave a median 0.8 of the measured value, and 0.65 to 1.1 for eight in ten. About a quarter of those were measured as diffusivities, which we multiplied by our own heat capacities. For 19 oxide and nitride films the median was 0.8 too, but that range was 0.5 to 1.6, and it predicted the changes between one laboratory's films no better than assuming none. In–Zn and In–Ga–Zn oxides read 0.45 to 0.75, and no oxide of Hf or Zr could be checked. Other temperatures are nearly unchecked, and the cold values can be much lower still, as Si₃N₄'s was at 100 K.", "at_300_k_w_per_m_k": 0.751, "along_x_y_and_z_at_300_k_w_per_m_k": [0.827, 0.699, 0.726], "by_temperature_w_per_m_k": {"100 K": 0.386, "150 K": 0.525, "200 K": 0.624, "250 K": 0.696, "300 K": 0.751, "400 K": 0.823, "500 K": 0.867, "600 K": 0.895}}, "dielectric_response": {"method": "Perturbation theory in r²SCAN+rVV10 by our DFT code, on a shifted 2×2×2 mesh, with the ions' part from the harmonic modes at Γ. One soft mode can dominate that part in a cell.", "known_error": "These weren't themselves checked against measurements. In 356 oxide cells both constants were a median 2% above those of a method in VASP, whose static constant erred by about 25% against measured oxides. That one was 1.6 to 1.8 times too high for five of nine films with much La or Zr, and only 0.4 to 0.6 of the four highest measured constants, those of Nb₂O₅, SrTa₂O₆, LaLuO₃ and a bismuth borate.", "electronic_dielectric_constant": 3.99, "static_dielectric_constant": 16.4, "mean_born_charges_e": {"La": 4.16, "N": -2.58, "O": -2.25, "Si": 3.28, "Zr": 4.52}}, "run_times": ["r²SCAN+rVV10 relaxation, perturbation theory with a field and Allen–Feldman sums in our DFT code (101 atoms): 484 s on 16 vCPUs (AMD EPYC)."]}